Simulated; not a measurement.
{"formula": "AgIn3P2Se2", "space_group": "P-4m2", "property": "point defect", "of": {"defect": "F on Se's site"}, "method": {"name": "HSE06 supercell at one k-point, with the atoms held where r²SCAN+rVV10 left them after a search in PBEsol, and corrected for its size", "program": "VASP 6.6.1, with our DFT code for the band gap and the permittivities, and pydefect 0.10.1 for the correction"}, "notes": ["Charges from +1 to −1 were calculated, in a supercell of 64 atoms whose images lie 11.8 Å apart. There, at one mean-value k-point, away from Γ, VASP relaxed eleven defect structures with PBEsol, and then, with r²SCAN+rVV10, the best at each charge that the defect held. A relaxation stops, often at its first step in the second functional, once it is predicted to gain under 4 meV more in the first or 8 meV in the second, and that gain is counted. One that runs out of steps may have up to 50 meV left. The size correction (after Kumagai and Oba) uses a static permittivity of 10.3 to 11.2 by axis, from our DFT code's perturbation theory with r²SCAN. That functional gives this crystal a direct gap of only 0.47 eV, so the permittivity is a rough one, from a coarse k-mesh that avoids the points of high symmetry.", "Only the nearest neighbours are listed, so longer bonds may be left out.", "A shallow level's depth isn't the hybrid's own, since the model takes its mass and permittivity from the study in r²SCAN.", "The remaining notes are on the crystal's structure and ground state.", "r²SCAN+rVV10 puts Cu's and Ag's filled d levels too high, so such a compound's gap is typically 0.6 to 1.1 eV too narrow, and can close."], "structure": {"cell": {"a": 4.175, "c": 12.172}, "sites": [["Ag", "1a", 0, 0, 0], ["In", "1d", 0, 0, 0.5], ["In", "2f", 0.5, 0.5, 0.2597], ["P", "2g", 0, 0.5, 0.3795], ["Se", "2g", 0, 0.5, 0.8686]], "relaxed_in": "r²SCAN+rVV10", "starting_structure": "a calculated one, made by putting other elements into a structure from the Materials Project or the Crystallography Open Database and relaxing it with the learned potential PET-OMat"}, "values": {"host_band_gap_eV": 0.94, "stable_charges": [1, 0], "transition_levels": [{"charges": "+1/0", "above_valence_band_eV": 0.93, "below_conduction_band_eV": 0.01, "kind": "shallow donor"}]}, "ground_state": {"method": "r²SCAN+rVV10", "program": "our DFT code", "energy_above_hull_meV_per_atom": 12, "magnetic_order": "none"}, "notes_on_the_results": {"notes": ["VASP then ran HSE06 on two of the defect's structures and on the perfect cell, with the atoms held. Those are the states that were stable in r²SCAN or might become so, and the hybrid hasn't tested any other charge. The valence-band top is the perfect cell's highest level, moved by r²SCAN's step from its k-point to the true top, and the gap of 0.9 eV is HSE06's by our DFT code.", "As the Fermi level rises through the gap, the defect's charge goes from +1 to 0. (+1/0) is shallow: no deeper state of its electron was found, and a hydrogen-like model with a calculated band mass of 0.091 free-electron masses binds it by roughly 0.01 eV. No negative state was found to be stable in the gap (though the crossing (+1/−1) lies only 0.25 eV inside the conduction band).", "Counting from the valence-band top, the study from r²SCAN+rVV10's energies, in the same gap, has (+1/−1) at 0.90 eV.", "At a charge of +1, it has 2 In at 2.19 Å, where Se had 2 In at 2.61 Å and 2 Ag at 2.63 Å (of which 2 Ag are now 3.85 to 4.02 Å away), and lies 0.9 Å off the site, and 2 Ag atoms have moved 0.6 to 0.7 Å away from the defect's site."], "on_the_method": {"known_error": "Twenty donors' levels were 0.13 eV from measured ones on average, but the eight deeper than 0.1 eV were 0.3 off and the worst 1.2."}}, "run_times": {"this_property": ["Our DFT code, r²SCAN single point, 2 runs (8 atoms): 8 s (50 k-points) and 14 s (243 k-points) on 4 vCPUs (AMD EPYC).", "Our DFT code, r²SCAN single point with band energies, 2 runs (8 atoms, 128 k-points): 12 s (bands at 3 k-points) and 20 s (bands at 78 k-points) on 4 vCPUs (AMD EPYC).", "Our DFT code, HSE06 single point, 2 runs (8 atoms, 147 k-points): 49 to 68 s each on 16 vCPUs (AMD EPYC).", "Our DFT code, r²SCAN single point with band energies (8 atoms, 147 k-points, bands at 4 k-points): 12 s on 4 vCPUs (AMD EPYC).", "Our DFT code, r²SCAN DFPT permittivity and Born charges with their ground state (8 atoms, 36 k-points): 3.8 min on 4 vCPUs (AMD EPYC).", "Our DFT code, r²SCAN DFPT Γ-point phonons with their ground state (8 atoms, 36 k-points): 12 min on 4 vCPUs (AMD EPYC).", "pydefect, finite-size charge corrections, 12 runs: 2 to 3 s each on 4 vCPUs (AMD EPYC), summing to 26 s.", "Its runs, timed or not, include those on the perfect crystal, and the semilocal search for the defect's structures."]}}